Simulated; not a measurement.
{"material": "A free film of polar orthorhombic (Pca2₁) Hf0.5Zr0.5O2 with (001) faces, 6 layers of cations thick, at its crystal's own lattice, with 4 × (H2O taken up) on each face of the cell", "series": ["A free film of polar orthorhombic (Pca2₁) Hf0.5Zr0.5O2 with (001) faces, 6 layers of cations thick, at its crystal's own lattice, with both faces ended alike. What changes is the ending.", "A free film of a compound in the phase polar orthorhombic (Pca2₁) with (001) faces, 6 layers of cations thick, at its crystal's own lattice, with 4 × (H2O taken up) on each face of the cell. What changes is the compound.", "A free film of Hf0.5Zr0.5O2 with faces that come from the fluorite cube's {100}, 6 layers of cations thick, at its crystal's own lattice, with 4 × (H2O taken up) on each face of the cell. What changes is the phase and its face.", "A free film of polar orthorhombic (Pca2₁) Hf0.5Zr0.5O2 with (001) faces, 6 layers of cations thick, at its crystal's own lattice, with n × (H2O taken up) on each face of the cell. What changes is the number n.", "A free film of polar orthorhombic (Pca2₁) Hf0.5Zr0.5O2 with (001) faces, 6 layers of cations thick, at its crystal's own lattice, with 4 × (H2O taken up) on each face of the cell. What changes is what cancels the polarisation's bound charge."], "method": "Plane-wave PAW DFT in VASP 6.6.1, with static nuclei and a 600 eV cutoff, on a neutral periodic film of Zr6Hf6O32H16 with 14 Å of vacuum and a dipole correction. It was cut from the crystal's r²SCAN+rVV10 structure (indexed on a cell of 5.249, 5.038 and 5.061 Å at 90.0°, 90.0° and 90.0°), with a face of 5.038 × 5.249 Å at 90.0°. Hf and Zr fill alternate planes, which cross the film. Energies are on a 2×2 k-mesh that is shifted off Γ. Levels are on a 2×2 one with Γ, which can miss a band's edge, and so are HSE06's energies, as differences from r²SCAN+rVV10's. One-shot HSE06 is HSE06's energy and levels on r²SCAN+rVV10's orbitals, without self-consistency. There is no vibrational energy, substrate or electrode. The learned potential PET-MAD, with an electrostatic term of ours, relaxed 1589 arrangements of a face on 1 cut of the crystal, with the inside held, and then 69 whole films. It also relaxed 2 starts made from the forms that like films take at another thickness or strain, in a smaller cell or in a like compound, or from its own with Hf and Zr exchanged. This film comes from such a start. With steps from PET-MAD, r²SCAN+rVV10 relaxed 6 structures, and this is the lowest. The others ended +0.10, +0.40, +0.46, +0.47 and +0.75 eV from it. One that only DFT keeps may have little or no barrier against leaving its phase. No larger cell was searched, and no other phase unless this film or a like one fell into it. Every atom was free, with no symmetry. The other functionals' values are single points on that structure and on its crystal's. By our own marks, a film keeps its phase if at most a twentieth of its middle layers' bonds break, as few are new, and as vectors they lie within 0.35 Å of the crystal's on average. A bond that moves by over 1.2 Å counts as broken.", "known_errors": ["r²SCAN+rVV10's adsorption energies of water, with no vibrations, against 10 heats measured on oxides' powders: 39% off on average (our mark is 25%), and 10 are too large in size; the changes between them are 59% off (mark 50%), and 26 of 33 go the right way. This missed our marks.", "r²SCAN+rVV10's adsorption energies of water and ammonia, with no vibrations, against 6 from thermal desorption off single faces of TiO2 and MgO: 24% off on average (our mark is 25%), and 5 are too large in size; the changes between them are 40% off (mark 50%), and 6 of 6 go the right way. This met our marks.", "r²SCAN+rVV10's surface energies with water, against 7 measured on powders: 62% off on average (our mark is 25%), and 0 are too large in size; the changes between them are 92% off (mark 50%), and 13 of 17 go the right way. This missed our marks.", "The crystals' ionisation energies in HSE06, one-shot or self-consistent, against 9 from photoemission on oxides and GaN: 7% off on average (our mark is 10%), and 3 are too large in size; the changes between them are 71% off (mark 50%), and 24 of 27 go the right way. This missed our marks.", "A search with twice the effort, from another seed, found a lower form, by over 0.02 J/m², in 3 of 34 films with an ending or moved ions that keep their phase. The largest gain was 0.09 J/m², or 8% of their mean surface energy.", "The records give the forms so found, but a film with no such start may have missed as much.", "With hydrogen on the faces, the levels depend on which of several nearly tied arrangements is lowest. In 33 of our first 94 watered films with several forms, those within 0.1 eV of each other differed by over 0.5 eV in the vacuum's step, and by up to 1.9 eV, or 30% of an ionisation energy.", "In PBEsol, Quantum ESPRESSO's energies for each area differ from VASP's by 1.1% on average, in 82 of our bare films.", "On average over the 306 of our bare Hf0.5Zr0.5O2 films that had both, one-shot HSE06 differs from self-consistent HSE06 by 0.2% in the energy for each area, +0.05 eV (+0.6%) in the ionisation energy and +0.13 eV (+2.4%) in the gap."], "doubts": ["Some of these results are doubtful; see the notes after them."], "thickness_at_the_crystal's_density_nm": 1.52, "r²SCAN+rVV10_phase": "Of the 42 bonds that its middle has as cut, it has broken 2, and it has made 4 new. As vectors they lie 0.58 Å from the crystal's. The coordination there is 6.7. So it has left its phase, as it was cut. Of the compound's crystals that we calculated, each turned and strained to fit, the nearest to its middle is monoclinic (P2₁/c), with the atoms a root-mean-square 0.15 Å off, and the next is tetragonal (P4₂/nmc), at 0.35 Å.", "energies": {"about": "The film's energy over that of its crystal and the gases, for the area of its two faces, so it's their mean. The cell takes up 8 H2O, as free molecules at 0 K.", "excess_energy_J_per_m2": {"r²SCAN+rVV10": -1.051, "r²SCAN": -0.993, "PBEsol": -1.12, "LDA": -1.835, "one-shot HSE06": -0.8, "HSE06": -0.816}, "the_compound's_usual_phase": "monoclinic (P2₁/c)", "the_film's_energy_over_that_phase's_crystal_and_the_gases_meV_per_cation": {"r²SCAN+rVV10": -249.7, "r²SCAN": -217.7, "PBEsol": -252.4, "LDA": -461.0, "one-shot HSE06": -153.4, "HSE06": -157.4}, "its_own_crystal's_part_of_that_meV_per_cation": {"r²SCAN+rVV10": 39.3, "r²SCAN": 55.3, "PBEsol": 55.8, "LDA": 43.9, "one-shot HSE06": 66.7, "HSE06": 67.1}, "coverage": "15.13 × (H2O taken up) per nm²", "energy_of_the_change_from_the_bare_film_eV": {"for": "each (H2O taken up)", "r²SCAN+rVV10": -1.168, "r²SCAN": -1.018, "PBEsol": -1.046, "LDA": -1.472, "one-shot HSE06": -0.872, "HSE06": -0.877, "methods_agree_on_the_sign": "yes"}}, "r²SCAN+rVV10_stress": {"about": "The film's stress beyond its crystal's, as the mean of its two faces. It's positive where a face would shrink, and x is along the cell's first axis.", "excess_stress_N_per_m": {"xx": -6.66, "yy": -7.37, "xy": -0.2}}, "r²SCAN+rVV10_polarisation": {"the_crystal's_bound_charge_by_formal_charges": "0.91 e on each face of the cell (55 μC/cm²), positive on the bottom"}, "levels_eV": {"the_top's_vacuum_over_the_bottom's": {"r²SCAN+rVV10": 1.52, "r²SCAN": 1.52, "PBEsol": 1.53, "LDA": 1.55, "HSE06": 1.54}, "about_the_edges": "Against the vacuum beside each face. The film's own edges are its last filled and first empty levels, wherever in the film they lie.", "the_film's_own_edges": {"r²SCAN+rVV10": {"top": {"ionisation_energy": 6.77, "electron_affinity": 2.58}, "bottom": {"ionisation_energy": 5.25, "electron_affinity": 1.07}, "gap": 4.18}, "one-shot HSE06": {"top": {"ionisation_energy": 7.5, "electron_affinity": 2.52}, "bottom": {"ionisation_energy": 5.99, "electron_affinity": 1.0}, "gap": 4.99}, "HSE06": {"top": {"ionisation_energy": 7.5, "electron_affinity": 2.61}, "bottom": {"ionisation_energy": 5.96, "electron_affinity": 1.06}, "gap": 4.9}}}, "r²SCAN+rVV10_structure": {"about": "Coordinations are Hoppe's effective ones, with their weighted bond lengths. An anion's charge is Bader's, with its hydrogens'. A face's anions are those down to 1.2 Å under its outer layer of cations.", "space_group_within_0.05_A": "P1", "its_cut_leaves_two_like_faces": false, "the_crystal": {"coordination": 6.8, "bond_A": 2.139, "bader_charge_e": 2.67, "anions": ["4 O on 3 cations at 2.11 Å, -1.33 e", "4 O on 4 cations at 2.18 Å, -1.34 e"]}, "layers_of_cations_from_the_top": {"coordination": [6.8, 6.7, 6.7, 6.7, 6.7, 6.7], "bond_A": [2.122, 2.12, 2.118, 2.118, 2.121, 2.126], "bader_charge_e": [2.69, 2.67, 2.66, 2.66, 2.67, 2.69]}, "spacings_between_them_A": [2.781, 2.343, 2.81, 2.346, 2.772], "their_changes_from_the_crystal's_percent": [9.9, -7.4, 11.1, -7.3, 9.6], "each_face's_anions_and_any_foreign_ones_inside": {"top": ["2 O on 3 cations at 2.08 Å, -1.30 e", "4 OH on 2 cations at 2.18 Å, -0.69 e", "2 OH2 on 0 cations, -0.01 e"], "bottom": ["2 O on 3 cations at 2.08 Å, -1.30 e", "4 OH on 2 cations at 2.19 Å, -0.69 e", "2 OH2 on 0 cations, -0.00 e"]}, "cell_A": [[5.038, 0.0, 0.0], [-0.002, 5.249, 0.0], [0.0, 0.0, 35.3]], "fractional_positions": {"H": "0.4655 0.3095 0.8017; 0.5439 0.8079 0.8014; 0.5155 0.9861 0.7669; 0.4895 0.4840 0.7667; 0.1091 0.4168 0.7552; 0.8889 0.9223 0.7550; 0.6993 0.6924 0.7215; 0.3053 0.1933 0.7215; 0.1940 0.3038 0.2949; 0.8076 0.8104 0.2910; 0.4106 0.0634 0.2612; 0.5157 0.5597 0.2608; 0.0807 0.5036 0.2499; 0.1876 0.3613 0.2144; 0.2601 0.8322 0.2136; 0.5050 0.9778 0.1983", "O": "0.4005 0.4696 0.7913; 0.6077 0.9692 0.7913; 0.0709 0.4185 0.7282; 0.9291 0.9224 0.7280; 0.4425 0.0615 0.7182; 0.5643 0.5587 0.7181; 0.9606 0.5324 0.6610; 0.0394 0.0343 0.6604; 0.5369 0.2853 0.6469; 0.4619 0.7864 0.6463; 0.0053 0.3132 0.5872; 0.0012 0.8170 0.5870; 0.5013 0.3455 0.5747; 0.5052 0.8492 0.5746; 0.9479 0.3882 0.5161; 0.0509 0.8894 0.5153; 0.5508 0.1084 0.5006; 0.4476 0.6097 0.4998; 0.0015 0.6517 0.4412; 0.0047 0.1483 0.4411; 0.5009 0.1814 0.4290; 0.5049 0.6847 0.4287; 0.0327 0.7094 0.3691; 0.9648 0.2084 0.3691; 0.5352 0.9682 0.3560; 0.4613 0.4695 0.3548; 0.9400 0.9402 0.2978; 0.0630 0.4435 0.2976; 0.4227 0.0854 0.2886; 0.5679 0.5888 0.2867; 0.1387 0.5296 0.2233; 0.3404 0.0035 0.2116", "Hf": "0.7821 0.2349 0.6929; 0.2879 0.0786 0.6140; 0.7900 0.0837 0.5478; 0.2897 0.9140 0.4680; 0.7865 0.9197 0.4018; 0.2766 0.7687 0.3235", "Zr": "0.2203 0.7347 0.6929; 0.7161 0.5788 0.6142; 0.2144 0.5837 0.5477; 0.7144 0.4144 0.4682; 0.2163 0.4184 0.4015; 0.7203 0.2650 0.3228"}}, "notes_on_the_results": {"doubts": ["This film has left the phase that it was cut from, so its values are those of the lowest form that was found, and its energy for each area isn't that phase's surface energy. ", "Some of its molecules are on no cation, and can turn at little cost, so its levels and the vacuum's step are those of just one of many nearly tied arrangements.", "The bare film leaves this phase, so the energy of the change from it includes that, and is only rough. "]}, "run_times": ["a crystal's r²SCAN+rVV10 relaxation in VASP, with steps from PET-MAD, 6 runs (12 to 24 atoms): 219 to 776 s each on 16 vCPUs (AMD EPYC, Intel Xeon).", "a search of the faces with the learned potential PET-MAD, 5 runs (36 to 60 atoms): 232 to 1,169 s each on 16 vCPUs (AMD EPYC, Intel Xeon).", "a film's r²SCAN+rVV10 relaxation in VASP, with steps from PET-MAD, 18 runs (36 to 60 atoms): 654 to 4,136 s each on 16 vCPUs (AMD EPYC, Intel Xeon).", "relaxations with the learned potential PET-MAD, 4 runs (36 to 60 atoms): 51 to 91 s each on 8 vCPUs (AMD EPYC, Intel Xeon).", "a film's single points in VASP, in r²SCAN+rVV10, r²SCAN, PBEsol and the LDA, with Bader's charges by critic2, 2 runs (36 to 60 atoms): 469 to 870 s each on 16 vCPUs (Intel Xeon).", "a film's one-shot HSE06 single point in VASP, after one in r²SCAN+rVV10, 2 runs (36 to 60 atoms): 390 to 1,127 s each on 16 vCPUs (Intel Xeon).", "a film's HSE06 single point in VASP, after one in r²SCAN+rVV10, 2 runs (36 to 60 atoms): 2,094 to 4,456 s each on 32 vCPUs (AMD EPYC).", "a crystal's single points in VASP, in r²SCAN+rVV10, r²SCAN, PBEsol and the LDA, with Bader's charges by critic2 (12 atoms): 192 s on 8 vCPUs (AMD EPYC).", "a crystal's one-shot HSE06 single point in VASP, after one in r²SCAN+rVV10, 3 runs (12 atoms): 125 to 210 s each on 8 vCPUs (AMD EPYC).", "a crystal's HSE06 single point in VASP, after one in r²SCAN+rVV10 (12 atoms): 576 s on 16 vCPUs (Intel Xeon).", "a crystal's single points in VASP, in r²SCAN+rVV10, r²SCAN, PBEsol and the LDA, with Bader's charges by critic2, 2 runs (12 atoms): 215 to 322 s each on 16 vCPUs (AMD EPYC).", "a crystal's HSE06 single point in VASP, after one in r²SCAN+rVV10, 2 runs (12 atoms): 929 to 1,308 s each on 32 vCPUs (AMD EPYC).", "a molecule's r²SCAN+rVV10 relaxation in VASP, and its single points in the other functionals (3 atoms): 457 s on 16 vCPUs (AMD EPYC)."]}